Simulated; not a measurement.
{"material": "amorphous SiO₂/largely crystalline HfO₂ with an oxide layer of 75% Mg and 25% V", "family": "dipole layers between amorphous silica and largely crystalline hafnia", "design": {"dopant": "V", "codopant": "Mg", "share": 75}, "added_cations_1e14_per_cm2": {"Mg": 5.44, "V": 1.81}, "method": "Learned potentials made this structure. NEP89 quenched the two films, and PET-MAD relaxed them, and then, with every mass set to 25 u, melted the middle of the stack at 5000 K, held it at 3200 K for 4.5 ps, cooled it to 1400 K in 9 ps and then to 100 K, and relaxed it. r²SCAN at 500 eV (PAW, Γ point, dipole correction) then relaxed it for up to 12 steps, towards 0.12 eV/Å. Atoms tagged 0 stayed where the potentials put them, and those tagged 2 moved as one body. The undoped stacks' and crystalline oxides' values were calculated beforehand in the DFT code, with the same PAW files. A threshold shift is the vacuum step of a blank, which is the same stack with a layer of HfO₂, less this stack's.", "check_against_measurements": "This method missed its check: for six elements, differences between mean shifts were 0.32 V off, where 0.25 was allowed and predicting no change gives 0.44. That supports a large change's direction, and not its size. The other quantities are unchecked. No measured shift was compared for V.", "limits": "There is no silicon channel, gate metal or fixed charge, and the layer was put at the interface by hand. The potentials have no explicit long-range electrostatics. PET-MAD's energies favour large dipoles more than r²SCAN's do, so it probably exaggerates differences between layers. The slab's free faces can set its gap. The melt's height is fixed by an assumed volume for each oxide, which the added thickness mostly repeats.", "note": "This is one small glass. Its step scatters from glass to glass by 0.6 to 1.2 V, depending on the layer, so only the mean of many is a prediction. A state's shares are as the DFT code divides it among the atoms, and another division would give other shares.", "zero_of_the_shifts": "The blank only adds HfO₂ to HfO₂, which should shift nothing, yet its vacuum step lies 0.26 ± 0.05 V from that of the stack with no layer, for an unknown cause. So the zero of these shifts is unsure by about that much, and those from the blank were mostly more negative than the measured ones.", "threshold_shift_of_all_cells_V": {"mean": -0.298, "standard_error": 0.081, "cells": 127, "mean_from_the_stack_with_no_layer": -0.029}, "r2SCAN": {"vacuum_step_hafnia_less_silica_eV": -1.972, "slab_gap_eV": 1.86, "highest_filled_state_shares": {"O": 0.95, "Si": 0.04, "Hf": 0.0, "Mg": 0.01, "V": 0.0}, "lowest_empty_state_shares": {"O": 0.28, "Si": 0.01, "Hf": 0.02, "Mg": 0.0, "V": 0.69}, "threshold_shift_V": 0.297, "largest_force_left_eV_per_angstrom": 0.101, "dopants": {"Mg": {"effective_coordination_number": 4.06, "oxygen_bond_angstrom": 1.989, "share_of_its_oxygens_on_Si": 0.59, "share_of_its_oxygens_on_Hf": 0.41}, "V": {"effective_coordination_number": 3.83, "oxygen_bond_angstrom": 1.708, "share_of_its_oxygens_on_Si": 0.12, "share_of_its_oxygens_on_Hf": 0.62}}, "Si_O_Si_bridges": 44, "oxygens_on_one_Si": 9, "O_O_bonds": 0}, "structure_from_the_learned_potentials": {"cell_angstrom": [10.5, 10.5, 29.0], "elements": "O O O Si O O O Si Si Si O O O O Si O O O O O O O O O O Si Si O O O Si Si O Si O O Si O O O Si Si Si O Si O O Si O O O O O O O O Si O Si O O Si Si O Si O Si Si O Si O O O Hf O O Hf O O Hf O O O Hf O O Hf Hf Hf O O Hf Hf O O O Hf Hf O O O O O O O Hf O Hf Hf Hf O O O O O O O Hf O O Hf O O Hf O Hf O O O Hf Hf O Hf O O O O O O O O Hf Hf O Mg O O O Mg Mg Mg V O O O Mg V O O Mg O O O", "tags": "1001110110101101100000101001101011100010000010100111001000101100001101112212211111121222211122112122221221111212122211112211211111112121122221211111111111111111111", "positions_angstrom": [[5.406, 5.843, 11.448], [8.244, 7.063, 5.334], [1.873, 1.411, 7.153], [3.083, 4.009, 12.231], [2.71, 5.589, 12.626], [2.206, 6.235, 10.338], [1.326, 9.439, 7.423], [6.92, 5.628, 11.124], [9.732, 2.59, 9.797], [7.905, 9.722, 8.63], [6.984, 2.746, 15.546], [9.821, 8.393, 6.612], [7.655, 4.261, 11.687], [1.921, 3.007, 12.649], [4.308, 3.884, 6.543], [2.448, 0.517, 11.879], [5.957, 3.297, 10.152], [9.495, 9.501, 8.959], [7.973, 9.884, 5.419], [5.726, 4.216, 5.819], [7.394, 2.097, 5.687], [3.8, 10.243, 7.648], [4.848, 0.906, 17.739], [7.485, 3.846, 7.736], [7.437, 5.866, 9.591], [7.238, 3.66, 6.123], [0.405, 1.994, 6.903], [0.469, 2.139, 10.741], [8.362, 2.013, 10.504], [1.698, 5.361, 7.889], [6.047, 10.093, 11.159], [2.68, 9.256, 8.27], [3.49, 3.8, 10.707], [2.903, 9.571, 11.317], [0.3, 1.03, 13.21], [7.784, 0.582, 7.749], [1.443, 4.853, 6.359], [3.001, 4.612, 5.848], [4.244, 3.88, 13.399], [8.394, 4.509, 5.344], [8.338, 4.94, 8.594], [3.43, 1.327, 7.543], [1.965, 6.646, 8.829], [0.536, 7.417, 8.886], [7.05, 7.97, 13.07], [4.382, 4.26, 8.147], [9.433, 4.187, 9.568], [0.031, 8.687, 8.015], [7.431, 8.528, 7.591], [2.349, 9.592, 9.803], [6.94, 9.376, 12.333], [4.537, 9.49, 11.294], [0.649, 3.451, 6.266], [0.347, 5.81, 5.556], [6.848, 9.672, 9.821], [4.195, 2.248, 6.456], [9.213, 5.822, 5.871], [9.158, 5.789, 7.498], [7.006, 2.577, 11.267], [9.852, 1.128, 6.023], [0.509, 9.757, 15.788], [1.222, 1.609, 12.106], [8.248, 0.815, 6.195], [3.086, 7.684, 8.21], [8.273, 8.459, 6.176], [10.147, 2.132, 8.298], [1.696, 6.669, 11.821], [4.462, 3.317, 9.502], [3.798, 1.894, 9.015], [8.061, 2.392, 14.329], [2.286, 8.214, 12.058], [7.72, 6.719, 12.233], [9.28, 1.101, 21.39], [5.357, 9.937, 22.091], [7.961, 5.742, 18.326], [4.083, 2.795, 23.288], [5.556, 6.258, 21.778], [9.561, 9.77, 19.366], [9.642, 8.011, 21.05], [3.882, 4.244, 19.242], [4.465, 2.749, 15.895], [6.65, 6.612, 16.058], [10.156, 1.502, 17.028], [2.976, 7.82, 23.035], [8.59, 0.931, 14.697], [1.188, 4.471, 21.595], [5.45, 2.724, 21.748], [7.91, 1.058, 22.926], [0.519, 6.467, 21.578], [10.413, 2.489, 19.449], [10.046, 6.022, 19.707], [6.053, 2.529, 17.428], [2.736, 4.474, 22.897], [3.537, 9.775, 23.483], [9.073, 3.904, 21.126], [2.046, 6.626, 20.108], [0.118, 2.669, 21.855], [9.063, 1.101, 18.586], [6.155, 8.206, 22.58], [7.005, 6.045, 23.275], [3.942, 4.378, 21.252], [6.47, 4.443, 21.371], [6.022, 1.174, 11.302], [8.87, 9.579, 22.888], [1.282, 8.415, 22.125], [5.879, 9.665, 17.913], [9.26, 5.88, 14.998], [1.216, 2.726, 17.752], [6.098, 6.348, 18.092], [8.131, 7.679, 22.449], [2.688, 4.384, 17.568], [9.279, 2.728, 23.408], [3.881, 6.055, 15.163], [1.605, 2.804, 23.46], [1.706, 6.229, 23.339], [1.26, 0.812, 21.92], [9.058, 7.871, 16.93], [3.489, 0.805, 19.335], [3.172, 9.251, 15.45], [7.41, 7.01, 20.702], [10.367, 9.908, 21.326], [4.01, 7.848, 21.376], [7.486, 0.37, 17.501], [3.209, 4.19, 15.655], [6.294, 0.115, 23.666], [4.634, 7.936, 15.507], [9.213, 3.492, 14.106], [1.893, 8.357, 17.691], [5.4, 4.451, 17.726], [3.17, 8.017, 19.443], [8.846, 7.576, 19.206], [7.041, 8.177, 18.51], [8.042, 4.371, 22.773], [7.806, 2.788, 18.523], [6.573, 0.996, 21.361], [4.81, 6.167, 19.625], [4.92, 9.69, 19.727], [6.804, 2.81, 23.256], [9.435, 6.104, 22.785], [3.96, 0.998, 21.412], [4.161, 6.086, 23.297], [9.17, 4.301, 19.115], [2.835, 1.194, 23.059], [5.093, 2.647, 19.539], [0.028, 1.04, 15.039], [2.297, 9.778, 19.863], [1.435, 3.232, 15.606], [5.593, 7.583, 13.687], [5.423, 2.605, 14.212], [4.6, 5.959, 13.177], [9.217, 5.201, 12.817], [8.302, 7.068, 15.685], [6.014, 9.362, 15.884], [2.188, 0.712, 17.514], [10.337, 4.225, 17.501], [7.849, 9.992, 15.629], [1.919, 9.65, 16.626], [7.005, 2.388, 13.048], [4.598, 7.871, 17.596], [10.216, 4.239, 15.584], [8.064, 8.275, 14.376], [0.238, 6.288, 12.277], [2.514, 2.614, 19.374]]}, "structure_after_r2SCAN": {"cell_angstrom": [10.5, 10.5, 29.0], "elements": "O O O Si O O O Si Si Si O O O O Si O O O O O O O O O O Si Si O O O Si Si O Si O O Si O O O Si Si Si O Si O O Si O O O O O O O O Si O Si O O Si Si O Si O Si Si O Si O O O Hf O O Hf O O Hf O O O Hf O O Hf Hf Hf O O Hf Hf O O O Hf Hf O O O O O O O Hf O Hf Hf Hf O O O O O O O Hf O O Hf O O Hf O Hf O O O Hf Hf O Hf O O O O O O O O Hf Hf O Mg O O O Mg Mg Mg V O O O Mg V O O Mg O O O", "tags": "1001110110101101100000101001101011100010000010100111001000101100001101112212211111121222211122112122221221111212122211112211211111112121122221211111111111111111111", "positions_angstrom": [[5.437, 5.948, 11.416], [8.244, 7.063, 5.334], [1.873, 1.411, 7.153], [3.147, 4.06, 12.228], [2.753, 5.631, 12.632], [2.251, 6.266, 10.338], [1.326, 9.439, 7.423], [6.944, 5.703, 11.095], [9.769, 2.622, 9.789], [7.905, 9.722, 8.63], [7.132, 2.903, 15.484], [9.821, 8.393, 6.612], [7.656, 4.328, 11.663], [1.998, 3.039, 12.627], [4.308, 3.884, 6.543], [2.521, 0.567, 11.841], [5.986, 3.322, 10.117], [9.495, 9.501, 8.959], [7.973, 9.884, 5.419], [5.726, 4.216, 5.819], [7.394, 2.097, 5.687], [3.8, 10.243, 7.648], [5.044, 1.046, 17.67], [7.485, 3.846, 7.736], [7.451, 5.904, 9.561], [7.238, 3.66, 6.123], [0.405, 1.994, 6.903], [0.538, 2.205, 10.703], [8.41, 2.053, 10.512], [1.698, 5.361, 7.889], [6.084, 10.156, 11.154], [2.68, 9.256, 8.27], [3.547, 3.842, 10.705], [2.956, 9.606, 11.307], [0.356, 1.062, 13.134], [7.784, 0.582, 7.749], [1.443, 4.853, 6.359], [3.001, 4.612, 5.848], [4.32, 3.964, 13.391], [8.394, 4.509, 5.344], [8.338, 4.94, 8.594], [3.43, 1.327, 7.543], [1.965, 6.646, 8.829], [0.536, 7.417, 8.886], [7.165, 8.063, 13.019], [4.382, 4.26, 8.147], [9.449, 4.215, 9.567], [0.031, 8.687, 8.015], [7.431, 8.528, 7.591], [2.37, 9.589, 9.809], [7.021, 9.485, 12.32], [4.588, 9.531, 11.302], [0.649, 3.451, 6.266], [0.347, 5.81, 5.556], [6.848, 9.689, 9.817], [4.195, 2.248, 6.456], [9.213, 5.822, 5.871], [9.158, 5.789, 7.498], [7.044, 2.631, 11.239], [9.852, 1.128, 6.023], [0.636, 9.877, 15.755], [1.295, 1.657, 12.054], [8.248, 0.815, 6.195], [3.086, 7.684, 8.21], [8.273, 8.459, 6.176], [10.147, 2.132, 8.298], [1.757, 6.722, 11.815], [4.482, 3.317, 9.491], [3.798, 1.894, 9.015], [8.176, 2.494, 14.258], [2.373, 8.25, 12.073], [7.786, 6.798, 12.169], [9.487, 1.256, 21.298], [5.564, 10.093, 21.998], [8.14, 5.873, 18.268], [4.29, 2.95, 23.196], [5.763, 6.414, 21.686], [9.774, 9.931, 19.278], [9.847, 8.167, 20.959], [4.061, 4.411, 19.155], [4.613, 2.902, 15.881], [6.841, 6.75, 15.984], [10.344, 1.674, 16.917], [3.183, 7.976, 22.942], [8.705, 1.045, 14.651], [1.395, 4.626, 21.503], [5.657, 2.88, 21.656], [8.117, 1.214, 22.834], [0.726, 6.623, 21.486], [10.613, 2.631, 19.351], [10.244, 6.162, 19.625], [6.221, 2.686, 17.376], [2.943, 4.629, 22.805], [3.744, 9.931, 23.391], [9.276, 4.047, 21.038], [2.263, 6.774, 20.026], [0.325, 2.825, 21.762], [9.264, 1.246, 18.468], [6.362, 8.362, 22.487], [7.212, 6.201, 23.183], [4.149, 4.534, 21.16], [6.677, 4.599, 21.279], [6.048, 1.235, 11.295], [9.077, 9.735, 22.796], [1.489, 8.571, 22.033], [6.082, 9.803, 17.824], [9.393, 5.953, 14.903], [1.407, 2.882, 17.669], [6.295, 6.496, 18.007], [8.338, 7.835, 22.357], [2.846, 4.549, 17.504], [9.486, 2.884, 23.315], [4.014, 6.218, 15.118], [1.812, 2.959, 23.368], [1.913, 6.385, 23.247], [1.467, 0.968, 21.827], [9.27, 7.962, 16.848], [3.684, 0.949, 19.253], [3.315, 9.442, 15.34], [7.611, 7.16, 20.617], [10.574, 10.064, 21.234], [4.217, 8.004, 21.284], [7.699, 0.475, 17.409], [3.366, 4.341, 15.587], [6.501, 0.271, 23.573], [4.752, 8.106, 15.435], [9.34, 3.572, 14.001], [2.106, 8.498, 17.605], [5.571, 4.615, 17.647], [3.388, 8.153, 19.341], [9.048, 7.72, 19.123], [7.242, 8.323, 18.43], [8.249, 4.527, 22.681], [8.0, 2.924, 18.428], [6.78, 1.152, 21.269], [5.002, 6.332, 19.536], [5.126, 9.838, 19.645], [7.011, 2.966, 23.164], [9.642, 6.26, 22.693], [4.167, 1.154, 21.32], [4.368, 6.242, 23.205], [9.361, 4.447, 19.021], [3.042, 1.35, 22.966], [5.296, 2.817, 19.453], [0.143, 1.128, 14.963], [2.51, 9.917, 19.774], [1.617, 3.379, 15.524], [5.72, 7.676, 13.65], [5.528, 2.687, 14.187], [4.653, 6.089, 13.135], [9.276, 5.265, 12.733], [8.492, 7.169, 15.607], [6.154, 9.512, 15.791], [2.363, 0.845, 17.435], [10.511, 4.369, 17.404], [7.991, 10.075, 15.521], [2.076, 9.796, 16.547], [7.088, 2.441, 13.012], [4.789, 8.016, 17.509], [10.371, 4.333, 15.475], [8.218, 8.368, 14.294], [0.291, 6.359, 12.253], [2.719, 2.756, 19.292]]}, "run_times": ["melt and quench of 2 cells with the learned potential PET-MAD, 64 runs (163 atoms): 3,228 to 6,364 s each on 4 vCPUs (AMD EPYC, Intel Xeon).", "r²SCAN relaxation, 128 runs (163 atoms): 107 to 753 s each on 16 vCPUs (AMD EPYC, Intel Xeon).", "HSE06 single point, 4 runs (163 atoms): 547 to 902 s each on 16 vCPUs (AMD EPYC, Intel Xeon)."]}